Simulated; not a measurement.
{"formula": "CrFe14Ir", "space_group": "Cmmm", "property": "electric field gradients and quadrupole couplings", "method": {"name": "r²SCAN", "program": "dft", "known_error": "These runs use the DFT code's usual PAW data, as the ground state did."}, "notes": ["The gradients are for atoms at rest. Vzz is the tensor's principal value of largest size. A coupling is the size of eQVzz/h, for the isotope's tabulated quadrupole moment Q (Stone, IAEA, INDC(NDS)-0833, 2021). A site's number counts its element's sites in the structure's order.", "Spin–orbit coupling is left out, which can move the gradients at and beside Ir. In our tests it moved some heavy elements' by next to nothing, and Bi's in Bi₂Se₃ by over half.", "The gradients are those of the magnetic state, whose order, uneven filling of the orbitals or slight distortion can give a site a gradient or an asymmetry that the structure's symmetry forbids. Where it makes a site's atoms differ, the largest is given. An NQR line leaves out the hyperfine field of that order, which would split it.", "The remaining notes are on the crystal's structure and ground state.", "r²SCAN puts the magnetic metals Cr, Fe and Co too low in energy beside many of their compounds, so one that has been made can seem unstable, most of all where that element is among its competing phases.", "The magnetic orders were compared without spin–orbit coupling, which is strong on Ir, and can change which is lowest.", "r²SCAN can give a metal moments that are too large, or that the real one lacks, and can choose the wrong order."], "caution": "Some of these results are doubtful; see the notes after them.", "structure": {"cell": {"a": 5.723, "b": 8.253, "c": 8.155}, "sites": [["Cr", "2a", 0, 0, 0], ["Fe", "2c", 0.5, 0, 0.5], ["Fe", "2d", 0, 0, 0.5], ["Fe", "4e", 0.25, 0.25, 0], ["Fe", "4f", 0.25, 0.25, 0.5], ["Fe", "8n", 0, 0.2498, 0.251], ["Fe", "8o", 0.2498, 0, 0.2574], ["Ir", "2b", 0.5, 0, 0]], "relaxed_in": "r²SCAN", "starting_structure": "a calculated one from the Alexandria database"}, "values": {"sites": {"Cr": {"Vzz_1e21_V_per_m2": -0.71, "asymmetry": 0.63, "isotope": "53Cr", "quadrupole_coupling_size_MHz": 2.59, "highest_NQR_line_MHz": 1.38}, "Fe1": {"Vzz_1e21_V_per_m2": 1.01, "asymmetry": 0.46}, "Fe2": {"Vzz_1e21_V_per_m2": -1.24, "asymmetry": 0.44}, "Fe3": {"Vzz_1e21_V_per_m2": 6.14, "asymmetry": 0.12}, "Fe4": {"Vzz_1e21_V_per_m2": 0.59, "asymmetry": 0.48}, "Fe5": {"Vzz_1e21_V_per_m2": 1.8, "asymmetry": 0.53}, "Fe6": {"Vzz_1e21_V_per_m2": 2.52, "asymmetry": 0.09}, "Ir": {"Vzz_1e21_V_per_m2": 16.3, "asymmetry": 0.24, "Vzz_axis": "along a", "isotope": "191Ir", "quadrupole_coupling_size_MHz": 322, "highest_NQR_line_MHz": 162}}}, "ground_state": {"method": "r²SCAN", "program": "dft", "energy_above_hull_meV_per_atom": 14, "magnetic_order": "ferrimagnetic"}, "notes_on_the_results": {"notes": ["By Löwdin's projections in the DFT code, Ir's d orbitals hold 8.12 electrons, and dxy + dx²−y² − (dxz + dyz)/2 − dz² is +0.07, with z along the axis of Vzz. These counts move charge from anions to cations, so they compare only between sites with like neighbours, and to about 0.03 electron. A positive imbalance makes Vzz more positive, but uneven p orbitals, which aren't counted, often outweigh it.", "The gradient at Ir is less sure than the known error says.", "At Cr, Fe1, Fe2, Fe3, Fe4, Fe5 and Fe6, a coarser mesh of k-points may change the gradient by up to a quarter, or by 0.04 × 10²¹ V/m² where it is small."]}, "run_times": {"this_property": ["r²SCAN single point with electric field gradients (16 atoms, 968 k-points, spin-polarised): 86 s on 16 vCPUs (Intel Xeon).", "r²SCAN single point with electric field gradients on a coarser k-mesh as a check (16 atoms, 500 k-points, spin-polarised): 57 s on 16 vCPUs (Intel Xeon).", "r²SCAN single point (16 atoms, 1,024 k-points, spin-polarised): 2.5 min on 16 vCPUs (Intel Xeon).", "Together these used 77 vCPU-minutes."]}}